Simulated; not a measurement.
{"formula": "Ti2FeGa3", "space_group": "P6_3/mmc", "property": "relaxed structure and formation energy", "method": {"name": "r²SCAN", "program": "dft", "known_error": "On magnetic metals in our tests, it missed measured formation enthalpies by 0.08 eV per atom and volumes by 2% on average. Its competing phases and elements may have used any of our builds. Put on one zero, their energies agreed within 0.13 meV per atom in nine of ten, but about one magnetic run in fifty ended in another state."}, "notes": ["A learned potential took the relaxation's first steps, and DFT finished it. No distortion of lower symmetry was looked for, except any that an order of spins or orbitals brings, so the crystal may be unstable against one.", "The hull is built from a list of measured and predicted phases of these elements, in the same method. Most of those were relaxed by a learned potential and then loosely by DFT, which in a few left the potential's cell as it was.", "In our tests the cohesive energies of 22 transition metals missed by 0.4 eV per atom on average, and a compound carries its elements' errors in proportion.", "The states at the Fermi level are averaged over about 0.1 eV.", "The formation energy is relative to ω-Ti (lower in r²SCAN than its usual form), ferromagnetic bcc Fe and α-Ga.", "Our list of phases has no other structure of this formula, so none was compared.", "r²SCAN puts the magnetic metals Cr, Fe and Co too low in energy beside many of their compounds, so one that has been made can seem unstable, most of all where that element is among its competing phases. In our tests, the formation energies of CoSb, Co₂P, Zr₂Co, HfCo₂, FeGe, FeSi and Cr₃Si lay about 0.1 to 0.2 eV per atom above measured ones, but those of Pt's alloys with Cr or Fe (CrPt₃, FePt, FePt₃ and Fe₃Pt) lay about as far below.", "A non-collinear magnetic order, of which none was calculated, may be lower.", "r²SCAN can give a metal moments that are too large, or that the real one lacks, and can choose the wrong order."], "caution": "Some of these results are doubtful; see the notes after them.", "values": {"formation_energy_eV_per_atom": -0.374, "energy_above_hull_meV_per_atom": 56, "cohesive_energy_eV_per_atom": 4.13, "band_gap_eV": 0.0, "states_at_fermi_level_per_eV_per_atom": 0.64, "unenhanced_sommerfeld_coefficient_mJ_per_K2_per_mol_of_atoms": 1.5, "density_g_per_cm3": 6.83, "volume_Å3_per_atom": 14.62, "magnetic_order": "antiferromagnetic", "kind_of_order_is_decided_in_this_method": true, "net_moment_μB_per_formula_unit": 0.0, "dimensions_of_bonding": 3, "is_polar": false, "nearest_neighbours_Å": {"Ga–Ga": 2.48, "Fe–Ga": 2.49, "Ti–Ga": 2.86}, "neighbours": {"Ti": "9 Ga (3 at 2.86 and 6 at 2.95 Å), 3 Fe at 2.94 Å and 4 Ti (3 at 3.05 and 1 at 3.07 Å)", "Fe": "6 Ga at 2.49 Å and 6 Ti at 2.94 Å [icosahedron]", "Ga": "4 Ga (2 at 2.48 and 2 at 2.55 Å), 2 Fe at 2.49 Å and 6 Ti (2 at 2.86 and 4 at 2.95 Å) [icosahedron]"}, "lowest_mixture_of_other_formulas": [{"formula": "Ti2Ga3", "space_group": "P4/m", "share_of_atoms": 0.741, "formation_energy_eV_per_atom": -0.507, "structure_is_from": "the Materials Project"}, {"formula": "Fe3Ga", "space_group": "Pm-3m", "share_of_atoms": 0.148, "formation_energy_eV_per_atom": -0.126, "structure_is_from": "the Materials Project"}, {"formula": "Ti2Fe3Ga", "space_group": "P6_3/mmc", "share_of_atoms": 0.111, "formation_energy_eV_per_atom": -0.316, "structure_is_by_analogy": true}], "energy_above_that_mixture_meV_per_atom": 56}, "structure": {"cell": {"a": 5.028, "c": 8.014}, "sites": [["Ti", "4f", "1/3", "2/3", 0.0586], ["Fe", "2a", 0, 0, 0], ["Ga", "6h", 0.8308, 0.6616, 0.25]], "relaxed_in": "r²SCAN", "before_relaxation": {"source": "a calculated one from the Alexandria database", "space_group": "P6_3/mmc", "cell": {"a": 5.053, "c": 7.928}, "sites": [["Ti", "4f", "1/3", "2/3", 0.0565], ["Fe", "2a", 0, 0, 0], ["Ga", "6h", 0.8321, 0.6642, 0.25]]}}, "notes_on_the_results": {"notes": ["In its magnetic order, a distortion strains the crystal by up to 0.2%, which is averaged out in the structure that is given."]}, "run_times": {"relaxation_and_ground_state": ["The learned potential PET-OMat, first guess at the structure, which DFT may not use (12 atoms): 11 s on 4 vCPUs (AMD EPYC).", "r²SCAN single point, 8 runs (12 atoms): from 6 s (75 k-points, spin-polarised) to 45 s (288 k-points, spin-polarised, light settings) on 4 vCPUs, summing to 2.5 min.", "r²SCAN single point, 7 runs (spin-polarised): from 14 s (24 atoms, 120 k-points, light settings) to 29 s (12 atoms, 700 k-points) on 16 vCPUs, summing to 2.1 min.", "r²SCAN relaxation, 3 runs (spin-polarised): from 18 s (12 atoms, 320 k-points, 6 steps) to 59 s (24 atoms, 120 k-points, 6 steps) on 16 vCPUs, summing to 2.1 min.", "r²SCAN single point with band energies (24 atoms, 240 k-points, bands at 137 k-points, spin-polarised): 47 s on 16 vCPUs (AMD EPYC).", "Together these used 92 vCPU-minutes."]}}